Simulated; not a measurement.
{"formula": "BaAgAsSe3", "space_group": "C2/m", "property": "band gap", "method": {"name": "HSE06, without phonons or spin–orbit coupling, but for the values that name the coupling", "program": "dft", "known_error": "In our tests on 80 compounds of Cu or Ag, HSE06 missed the measured gap by 0.35 eV on average, and was usually too narrow."}, "notes": ["Coordinates of k are in the reciprocal axes of the conventional cell."], "structure": {"cell": {"a": 10.785, "b": 7.603, "c": 8.887, "beta": 113.32}, "sites": [["Ag", "4g", 0, 0.1934, 0], ["Ba", "4i", 0.2078, 0, 0.6751], ["As", "4i", 0.4098, 0, 0.32], ["Se", "4i", 0.239, 0, 0.0578], ["Se", "8j", 0.0462, 0.2474, 0.3066]], "relaxed_in": "r²SCAN+rVV10", "starting_structure": "a calculated one from the Alexandria database"}, "values": {"band_gap_eV": 1.33, "gap_type": "indirect", "valence_top_at": "zone-boundary point k = (0, 0, 0.5)", "conduction_bottom_at": "zone-boundary point k = (1, 0, 0)", "least_direct_gap_eV": 1.55, "least_direct_gap_at": "zone-boundary point k = (1, 0, 0)", "band_gap_with_spin_orbit_eV": 1.33}, "ground_state": {"method": "r²SCAN+rVV10", "program": "dft", "energy_above_hull_meV_per_atom": 78, "band_gap_eV": 0.85, "magnetic_order": "none"}, "notes_on_the_results": {"notes": ["Spin–orbit coupling doesn't change the gap in r²SCAN on this structure, and so is taken not to change HSE06's."]}, "run_times": {"this_property": ["HSE06 single point with band energies (12 atoms, 48 k-points, bands at 4 k-points): 32 s on 16 vCPUs (AMD EPYC).", "HSE06 single point (12 atoms, 48 k-points): 25 s on 16 vCPUs (AMD EPYC).", "r²SCAN single point (12 atoms, 32 k-points): 11 s on 4 vCPUs (AMD EPYC).", "r²SCAN single point (12 atoms, 147 k-points): 8 s on 16 vCPUs (AMD EPYC).", "r²SCAN single point with band energies (12 atoms, 75 k-points, bands at 116 k-points): 17 s on 16 vCPUs (AMD EPYC).", "r²SCAN single point with band energies (12 atoms, 75 k-points, bands at 18 k-points): 21 s on 4 vCPUs (AMD EPYC).", "r²SCAN+SOC single point with band energies (12 atoms, 48 k-points, with a search for the band edges over many further k-points): 20 s on 16 vCPUs (AMD EPYC).", "Together these used 29 vCPU-minutes.", "Of these, the runs added for a study of the band edges with spin–orbit coupling (methods run: r²SCAN, r²SCAN+SOC) used 14 vCPU-minutes.", "A calculation may also rest on runs that weren't added for it."]}}